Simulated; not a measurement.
{"formula": "Y2Ni4Ga3Sn", "space_group": "P-4m2", "property": "orbital make-up of the electronic states", "method": {"name": "r²SCAN, with Löwdin's projections of the states", "program": "our DFT code", "known_error": "In our tests on 61 crystals, our DFT code and VASP agreed within 0.05 eV on a centre and 1 point on a share nine times in ten, but another choice of orbitals often changes a share by 10 to 60% of itself, and typically moves a centre by 0.1 eV, or by 0.3 for an early metal's d and 0.7 for a metal's p."}, "notes": ["Our DFT code projects the states on free atoms' orbitals, made orthogonal by Löwdin's method, and our own script averages over energy, so counts and shares are approximate.", "A shell's centre is the mean energy of the middle 80% of its filled states, over all its element's atoms, and its marks are the means around their 10% and 90% points. Its count includes its share of the bonds, so a formally empty shell has one too.", "Energies are from the Fermi level, and states are counted down to −12 eV, or −17 for Y 4d, Ga 4s, Ga 4p, Sn 5s and Sn 5p. A shell may have gaps between its marks, so its centre is a mean and needn't be a level. Weight in a distant band can pull a mark far out, and the centre too.", "Densities of states are of both spins, and are converged to about 5%, except beside narrow peaks and in dips. Those at the Fermi level are averaged over about 0.1 eV, so beside a steep edge they take in its tail.", "The rest of the states lies in shells that aren't named, such as most elements' outer s, or in no orbital, as between the atoms. Most metals' empty p shells aren't projected on, so their neighbours' counts and shares take in part of that weight.", "The d shell of Y is wide enough to take in part of the neighbours' states, so its weight in the filled states and at the Fermi level can be too high.", "These states are calculated without spin–orbit coupling, which would split Sn 5p."], "caution": "The crystal's structure or ground state is in some doubt; see the notes after the results.", "structure": {"cell": {"a": 4.107, "c": 9.92}, "sites": [["Y", "2g", 0, 0.5, 0.2387], ["Ni", "1a", 0, 0, 0], ["Ni", "1b", 0.5, 0.5, 0], ["Ni", "2g", 0, 0.5, 0.6446], ["Ga", "1c", 0.5, 0.5, 0.5], ["Ga", "2g", 0, 0.5, 0.8796], ["Sn", "1d", 0, 0, 0.5]], "relaxed_in": "r²SCAN", "starting_structure": "a calculated one from the Alexandria database"}, "values": {"filled_shells": {"Y 4d": {"electrons_per_atom": 2.0, "centre_eV": -2.54, "lower_mark_eV": -6.9, "upper_mark_eV": -0.3}, "Ni 3d": {"electrons_per_atom": 8.9, "centre_eV": -1.95, "lower_mark_eV": -3.1, "upper_mark_eV": -1.0}, "Ga 4s": {"electrons_per_atom": 1.2, "centre_eV": -6.84, "lower_mark_eV": -9.0, "upper_mark_eV": -2.9}, "Ga 4p": {"electrons_per_atom": 2.5, "centre_eV": -2.91, "lower_mark_eV": -6.3, "upper_mark_eV": -0.6}, "Sn 5s": {"electrons_per_atom": 1.3, "centre_eV": -8.11, "lower_mark_eV": -10.5, "upper_mark_eV": -3.4}, "Sn 5p": {"electrons_per_atom": 2.9, "centre_eV": -3.6, "lower_mark_eV": -7.5, "upper_mark_eV": -0.6}}, "states_at_the_fermi_level_per_eV_per_atom": 0.6, "mean_states_per_eV_per_atom_in_ranges_from_the_fermi_level": {"−1.5 to 0 eV": 0.78, "−0.3 to 0 eV": 0.61, "0 to 0.3 eV": 0.59, "0 to 1.5 eV": 0.46}, "shares_at_the_fermi_level_percent": {"Ni 3d": 41, "Y 4d": 23, "Ga 4p": 21, "Sn 5p": 5, "Ga 4s": 2, "the rest": 6}, "states_at_the_fermi_level_per_eV_per_atom_of_its_element": {"Y 4d": 0.69, "Ni 3d": 0.61, "Ga 4s": 0.042, "Ga 4p": 0.43, "Sn 5s": 0.019, "Sn 5p": 0.33}}, "ground_state": {"method": "r²SCAN", "program": "our DFT code", "energy_above_hull_meV_per_atom": 39, "magnetic_order": "ferromagnetic", "kind_of_order_is_decided_in_this_method": false}, "notes_on_the_results": {"notes": ["Within 1.5 eV of the Fermi level the density of states, per eV and atom and averaged over about 0.1 eV, is highest (2.15) at the lower end of that range. Within 1.5 eV of the Fermi level it is lowest (0.34) at +1.00 eV.", "The remaining notes are on the crystal's structure and ground state.", "The magnetic order is undecided, since the lowest states are too close to rank with confidence. DFT often gives a metal weak moments that the real one lacks, so this one's may not be real."]}, "run_times": {"this_property": ["Our DFT code, r²SCAN single point with density of states, 3 runs (10 atoms, 1,792-point k-mesh for the density of states, spin-polarised): from 77 s (324 k-points) to 2.0 min (1,014 k-points) on 16 vCPUs (AMD EPYC), summing to 4.7 min."]}}